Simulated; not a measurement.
{"formula": "LaAgSeS", "space_group": "R-3m", "property": "electric field gradients and quadrupole couplings", "method": {"name": "r²SCAN+rVV10", "program": "dft", "known_error": "In our tests on 74 crystals, 83 quadrupole couplings of various elements lay typically 10% from the measured ones, and within 25% four times in five, though small ones can be far off."}, "notes": ["The gradients are for atoms at rest. Vzz is the tensor's principal value of largest size. A coupling is the size of eQVzz/h, for the isotope's tabulated quadrupole moment Q (Stone, IAEA, INDC(NDS)-0833, 2021).", "The remaining notes are on the crystal's structure and ground state.", "r²SCAN+rVV10 puts Cu's and Ag's filled d levels too high, so such a compound's gap is typically 0.6 to 1.1 eV too narrow, and can close."], "structure": {"cell": {"a": 4.573, "c": 33.375}, "sites": [["Ag", "6c", 0, 0, 0.1937], ["La", "6c", 0, 0, 0.3908], ["Se", "6c", 0, 0, 0.1124], ["S", "6c", 0, 0, 0.3025]], "relaxed_in": "r²SCAN+rVV10", "starting_structure": "a calculated one from the Alexandria database"}, "values": {"sites": {"Ag": {"Vzz_1e21_V_per_m2": -1.73, "asymmetry": 0.0}, "La": {"Vzz_1e21_V_per_m2": 6.45, "asymmetry": 0.0, "Vzz_axis": "along c (towards a neighbouring S)", "isotope": "139La", "quadrupole_coupling_size_MHz": 32.1, "highest_NQR_line_MHz": 6.88}, "Se": {"Vzz_1e21_V_per_m2": -1.02, "asymmetry": 0.0}, "S": {"Vzz_1e21_V_per_m2": 0.24, "asymmetry": 0.0, "isotope": "33S", "quadrupole_coupling_size_MHz": 0.408, "highest_NQR_line_MHz": 0.204}}}, "ground_state": {"method": "r²SCAN+rVV10", "program": "dft", "energy_above_hull_meV_per_atom": 41, "magnetic_order": "none"}, "run_times": {"this_property": ["r²SCAN+rVV10 single point with electric field gradients (8 atoms, 242 k-points): 19 s on 4 vCPUs (AMD EPYC)."]}}